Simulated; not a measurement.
{"defect": "a vacancy of O", "place": "2.1 Å from the electrode's outer plane at interface 2", "stack": "amorphous HfO₂ between Ti₃AlC(001) electrodes", "series": ["A vacancy of O, in a stack of amorphous HfO₂ between Ti₃AlC(001) electrodes, by its depth", "A vacancy of O at the interface, for amorphous HfO₂ between electrodes, by the electrode"], "model": "The clean cell has 285 atoms and an area of 139 Å², with sides of 11.8 and 11.8 Å. It repeats the electrode and the oxide with no vacuum, so it's a shorted capacitor with two interfaces, whose outer planes of metal are 18.5 Å apart. The electrode is 5 atomic planes of cubic antiperovskite Ti₃AlC(001), ending in its planes of Ti and Al, as a stand-in for TiAlC. It has r²SCAN's lattice. The oxide has its exact formula, with no further oxygen for the electrode. So thin a glass lies partly in layers along the electrodes. The learned potential PET-MAD melted the oxide and cooled it over 19 ps to its bulk's density, with springs that kept the electrode whole and the layers from mixing. r²SCAN took the lowest of 3 such stacks, tried 14 local disturbances on it (none of the last round lowered it by over 0.06 eV), and relaxed its atoms and period. It is one model, and a real interface has many structures. A barrier comes from a straight line through the oxide's inner potentials, extended towards the metal, though in a glass they can bend. ", "method": "Plane-wave PAW DFT, with waves that fade out about a cutoff of 510 eV and end at 561, a shifted 2×2×1 k-mesh and 0.2 eV of Gaussian smearing, extrapolated to none. The meta-GGA r²SCAN relaxed all the atoms. The screened hybrid HSE06, the meta-GGA LAK and the GGA PBEsol are single points on its structures. Each functional's last run had a search for lower electronic states, and a free spin unless a note says otherwise. A hybrid gives the oxide the widest gap of these, and is the least suited to the metal. The learned potential PET-MAD relaxed 8 starts at this site. r²SCAN relaxed 1 of the resulting forms. Before r²SCAN's lowest form was chosen, another learned potential relaxed 64 distortions of the best so far, and r²SCAN relaxed 2 of the new forms that it gave. The lattice is the clean stack's. Every formation energy includes r²SCAN's step to a 4×4×1 mesh, which is +0.00 eV. The oxide's band edges are its bulk's in the same functional, lined up by the potential at its inner atoms. A glass's lie in the tails of its bands. The cell is neutral, so any charge on the defect comes from the electrodes, whose Fermi level sets it. Every value is for this cell's 7.2 × 10¹³ defects per cm², with no correction to a lone defect. Inside the oxide that density favours smaller charges, lowers a positive defect's levels and raises a negative one's. No value has vibrations or temperature.", "known_errors": "Against 10 measured barriers for electrons, in stacks with stoichiometric interfaces, HSE06 was 1.34 eV off on average (42% of their size), mostly too low. That failed our check, as it did no better between like cases than predicting no change. Against 8 measured barriers for electrons, in stacks with oxidised interfaces, HSE06 was 0.80 eV off on average (25% of their size), mostly too low. That failed our check, as it did no better between like cases than predicting no change. A defect's shift of the barrier had the measured sign in 9 of 9 cases in HSE06, as a median over sites, though 7 of those medians were under 0.1 eV. No formation energy or size of a shift was checked. Where this model's barriers differ from a real gate's, a defect inside the oxide can take another charge there, and its energy differs by about its charge times that. In r²SCAN, doubling the cell's area (at one k-point) lowered the formation energies of charged defects inside the oxide by 0.07 to 0.21 eV in HfO₂ (four cases, averaging 3.5% of their mean size) and by 0.4 to 0.5 eV in SiO₂ (three, 23%). It moved two in amorphous Al₂O₃ by −0.1 and +0.7 eV, the second of which had rebuilt the small cell's glass, and two at an interface by up to 0.06 eV. A harder search, from other random starts, agreed within 0.02 eV in 22 of 23 sampled cases, and lowered one O vacancy in a glass by 1.4 eV (23%). Both used only PET-MAD. Further starts from another learned potential lowered 5 of 50 cases by over 0.1 eV, by a median of 0.4 eV (19%) and up to 4.8, and the method says whether this case had those. No search annealed, so a lower form can still be missed, above all in a glass.", "notes": ["The barrier's shift is this form's, and not the defect's in general. In r²SCAN another form is 0.06 eV higher, and at this cell's density shifts it by +0.14 eV instead of +0.02.", "In r²SCAN and PBEsol the oxide's inner atoms hold a little charge at the Fermi level, in the tails of the electrode's states or in states of their own.", "With a free spin HSE06 makes a false magnet of this electrode (0.10 μB on its average atom), so its values here have no spin."], "conventions": "A formation energy exchanges atoms with O₂ molecules. Edges and peaks count from the Fermi level, and the near atoms' places from the defect, with z rising through the oxide from interface 1 to 2. The barrier runs from the Fermi level to the oxide's conduction edge. The bands' shift fades towards a far electrode because the two are shorted. The barrier's shift follows that of the bands back to the nearer interface, and a positive one raises the electrode's effective work function. A peak is one in the density of Kohn–Sham states on the oxide's atoms near the defect, between −5 and +2.8 eV, and isn't a charge transition level. An orbital of both spins that lay wholly on those atoms would count as two states. The energy of moving this site's O atom elsewhere is the vacancy's formation energy plus that of the O in its new place, in a separate cell with r²SCAN's structure, so the two don't interact. A negative scavenging energy means that the electrode's interior would take it. An O that is added at the interface often takes another's site and pushes that one along it or into the oxide, so its energy depends on this model's structure.", "the_site_in_the_clean_stack_in_r²SCAN": [{"atom": "O217", "bonds_angstrom": ["Hf 2.01", "Ti 2.05", "Hf 2.05"], "bader_charge": -1.37}], "formation_energy_eV": {"HSE06": 5.58, "LAK": 5.77, "r²SCAN": 5.85, "PBEsol": 5.61}, "scavenging_energies_eV": {"between the electrode's inner atoms": {"HSE06": 1.35, "LAK": 1.71, "r²SCAN": 1.49, "PBEsol": 1.27}, "in a vacancy of C that the electrode already has": {"HSE06": 0.0, "LAK": 0.32, "r²SCAN": -0.01, "PBEsol": -0.34}}, "moving_its_O_to_the_nearer_interface_eV": {"HSE06": 0.29, "LAK": 0.32, "r²SCAN": 0.37, "PBEsol": 0.45}, "electron_barrier_of_the_clean_interface_eV": {"HSE06": 0.87, "LAK": 0.63, "r²SCAN": 0.61, "PBEsol": 0.49}, "shift_of_that_barrier_eV": {"HSE06": 0.01, "LAK": 0.02, "r²SCAN": 0.02, "PBEsol": 0.03}, "agreement_of_the_functionals": {"formation_energy": "the same sign in all, with a spread of 0.27 eV, or 5% of its mean size", "shift_of_the_barrier": "within 0.02 eV of zero in some, with a spread of 0.02 eV"}, "relaxed_structure": {"r²SCAN": {"bonds_angstrom": {"Hf246": {"O157": 2.03, "O144": 2.05, "O146": 2.19, "O115": 2.25, "Al5": 3.07, "Ti6": 3.2}, "Hf121": {"O266": 2.16, "O115": 2.21, "O119": 2.25, "O234": 2.35, "Ti6": 2.84, "Al11": 2.99, "Ti12": 3.11}, "Ti6": {"C26": 2.13, "Al5": 2.84, "Hf121": 2.84, "Al14": 2.85, "Al13": 2.91, "Al11": 3.0, "Hf246": 3.2}}, "distances_across_the_vacancy_angstrom": {"Hf121–Ti6": {"now": 2.84, "clean": 2.91}, "Hf246–Hf121": {"now": 3.15, "clean": 3.25}, "Hf246–Ti6": {"now": 3.2, "clean": 3.31}}, "largest_move_of_a_host_atom_angstrom": {"within 5 Å": 0.12, "beyond": 0.06}, "near_atoms_angstrom": {"Hf246": [1.49, 1.2, -0.4], "Ti6": [-0.11, -0.18, 1.99], "Hf121": [-1.63, 1.23, 0.05], "O146": [0.81, 0.75, -2.44], "O119": [-2.07, 0.04, -1.81], "O115": [-0.2, 2.59, -0.93], "O238": [-1.25, -2.3, -1.24], "Hf241": [-0.47, -1.08, -2.67], "O157": [2.97, 0.1, -1.23], "Al5": [2.71, 0.04, 2.16], "O103": [1.56, -2.17, -2.33], "Hf242": [-3.16, -1.48, -0.67], "Al11": [-0.27, 2.81, 2.19], "O266": [-3.59, 0.35, 0.34], "Al13": [-3.02, -0.17, 2.19], "Al14": [-0.14, -3.01, 2.3], "O144": [2.39, 2.98, 0.05], "C26": [-0.19, -0.02, 4.12], "O234": [-3.21, 2.83, -0.66], "Ti12": [-3.46, 2.76, 2.04]}}}, "other_minima_without_the_electronic_search": {"r²SCAN": [{"eV_higher": 0.06, "spin_in_the_oxide_muB": 0.2}, {"eV_higher": 0.21, "spin_in_the_oxide_muB": 0.5}]}, "electrons": {"HSE06": {"oxide_edges_nearest_the_defect_in_the_clean_stack_eV": {"valence": -4.68, "conduction": 0.87}, "those_edges_as_the_layer_of_defects_shifts_them_eV": {"valence": -4.68, "conduction": 0.87}, "peaks_that_it_adds_in_that_gap": [{"eV": -1.29, "state": "filled", "states_on_the_near_atoms": 0.9, "mostly_on": ["Hf246", "Hf121"]}], "bader_electrons_gained_by_the_electrode": -0.01, "bader_charges": {"Hf246": 1.79, "Hf121": 1.22, "Ti6": 1.04}, "their_changes_from_the_clean_stack": {"Hf246": -0.58, "Hf121": -0.72, "Ti6": -0.16}, "shift_of_the_oxide's_bands_eV_by_distance_from_that_interface": {"5 Å": 0.0, "7 Å": 0.0, "10 Å": 0.01, "12 Å": 0.01, "15 Å": 0.01}}, "LAK": {"oxide_edges_nearest_the_defect_in_the_clean_stack_eV": {"valence": -3.95, "conduction": 0.63}, "those_edges_as_the_layer_of_defects_shifts_them_eV": {"valence": -3.94, "conduction": 0.64}, "peaks_that_it_adds_in_that_gap": [{"eV": -1.08, "state": "filled", "states_on_the_near_atoms": 1.0, "mostly_on": ["Hf246", "Hf121"]}], "bader_electrons_gained_by_the_electrode": -0.05, "bader_charges": {"Hf246": 1.79, "Hf121": 1.25, "Ti6": 1.2}, "their_changes_from_the_clean_stack": {"Hf246": -0.61, "Hf121": -0.72, "Ti6": -0.12}, "spin_on_the_near_atoms_muB": 0.57, "shift_of_the_oxide's_bands_eV_by_distance_from_that_interface": {"5 Å": 0.01, "7 Å": 0.01, "10 Å": 0.01, "12 Å": 0.01, "15 Å": 0.01}}, "r²SCAN": {"oxide_edges_nearest_the_defect_in_the_clean_stack_eV": {"valence": -3.83, "conduction": 0.61}, "those_edges_as_the_layer_of_defects_shifts_them_eV": {"valence": -3.82, "conduction": 0.62}, "peaks_that_it_adds_in_that_gap": [{"eV": -0.93, "state": "filled", "states_on_the_near_atoms": 1.0, "mostly_on": ["Hf246", "Hf121"]}], "bader_electrons_gained_by_the_electrode": -0.01, "bader_charges": {"Hf246": 1.74, "Hf121": 1.2, "Ti6": 1.07}, "their_changes_from_the_clean_stack": {"Hf246": -0.58, "Hf121": -0.69, "Ti6": -0.15}, "spin_on_the_near_atoms_muB": 0.43, "shift_of_the_oxide's_bands_eV_by_distance_from_that_interface": {"5 Å": 0.01, "7 Å": 0.01, "10 Å": 0.02, "12 Å": 0.01, "15 Å": 0.01}}, "PBEsol": {"oxide_edges_nearest_the_defect_in_the_clean_stack_eV": {"valence": -3.4, "conduction": 0.49}, "those_edges_as_the_layer_of_defects_shifts_them_eV": {"valence": -3.38, "conduction": 0.51}, "peaks_that_it_adds_in_that_gap": [{"eV": -0.78, "state": "filled", "states_on_the_near_atoms": 1.0, "mostly_on": ["Hf246", "Hf121"]}], "bader_electrons_gained_by_the_electrode": 0.03, "bader_charges": {"Hf246": 1.68, "Hf121": 1.15, "Ti6": 0.91}, "their_changes_from_the_clean_stack": {"Hf246": -0.52, "Hf121": -0.64, "Ti6": -0.18}, "spin_on_the_near_atoms_muB": 0.0, "shift_of_the_oxide's_bands_eV_by_distance_from_that_interface": {"5 Å": 0.01, "7 Å": 0.01, "10 Å": 0.02, "12 Å": 0.01, "15 Å": 0.01}}}, "run_times": ["search of the defect's forms with the learned potential PET-MAD, 5 runs (284 to 286 atoms): 180 to 437 s each on 16 vCPUs (AMD EPYC, Intel Xeon).", "relaxation with r²SCAN (285 atoms): 162 s on 16 vCPUs (AMD EPYC).", "single point with r²SCAN, 7 runs (284 to 286 atoms): 2,310 to 4,754 s each on 32 vCPUs (AMD EPYC, Intel Xeon).", "relaxation with r²SCAN, 19 runs (284 to 286 atoms): 930 to 2,914 s each on 32 vCPUs (AMD EPYC, Intel Xeon).", "relaxations with a learned potential, and not DFT, 5 runs (284 to 286 atoms): 6 to 14 s each on one shared H100.", "single point with r²SCAN, 6 runs (284 to 286 atoms): 103 to 259 s each on one H200.", "single point with HSE06, 7 runs (284 to 286 atoms): 103 to 978 s each on one H200.", "single point with LAK, 6 runs (284 to 286 atoms): 2,694 to 4,637 s each on 32 vCPUs (AMD EPYC, Intel Xeon).", "single point with PBEsol, 6 runs (284 to 286 atoms): 705 to 1,430 s each on 32 vCPUs (AMD EPYC, Intel Xeon).", "survey of an interstitial's places with the learned potential PET-MAD, 2 runs (286 atoms): 98 to 174 s each on 16 vCPUs (Intel Xeon)."]}